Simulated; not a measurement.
{"what": "the N 1s, Zn 2p, Hf 4f and O 1s XPS lines at a defect", "defect": "a vacancy of O", "passivant": "NH", "place": "0.1 Å into the amorphous HfO₂ from interface 1, amorphous In₃GaZn₂O₈ under amorphous HfO₂", "stack": "amorphous HfO₂ on amorphous In₃GaZn₂O₈", "series": ["XPS lines: the passivants of one O vacancy (at O113, a vacancy of O) in a stack of amorphous HfO₂ on amorphous In₃GaZn₂O₈, by the passivant"], "model": "The clean cell has 260 atoms and is 11.0 × 11.0 Å in the plane. It repeats 14 Å of amorphous In₃GaZn₂O₈ and 12 Å of amorphous HfO₂, with no vacuum. The periodic stack has 14 Å of amorphous In₃GaZn₂O₈ and 12 Å of amorphous HfO₂, with two abrupt interfaces and no hydrogen. Both glasses were melted and quenched together, with walls to keep their cations from mixing, on the learned potential NEP89, and then annealed on the learned potential PET-MAD, while a restraint kept the layers from polarising along the normal. This one was chosen from 8 that r²SCAN relaxed, by their energies, gaps, built-in fields and odd coordinations. It was quenched as InGaZnO₄, and In then replaced half of the Ga, evenly in depth and on the sites with more neighbours. r²SCAN aged it by keeping whichever of 812 local disturbances lowered it, and relaxed its atoms and its period at a fixed area. The glass rearranged on that replacement, with atoms moving by up to 2.3 Å, so a site may have other neighbours than in the InGaZnO₄ stack. The disorder of so small a cell leaves a built-in field of about 0.4 V/nm in the amorphous In₃GaZn₂O₈, in r²SCAN. It is one model of many possible local structures.", "method": "XPS binding energies by ΔSCF in VASP 6.6.1, with plane waves to 420 eV and PAW potentials, in the screened hybrid HSE06, the meta-GGA r²SCAN and the GGA PBEsol, each self-consistent. A binding energy is the total energy with one core electron taken from one atom, less the ground state's, with the atoms held. The valence electrons relax about the hole. The hole is spherical and has no spin, and the other core electrons are frozen, so there are no multiplets, spin–orbit splittings, satellites or widths. The structures were relaxed beforehand in our DFT code's HSE06. The runs have the one k-point (¼, ¼, ¼). The electron leaves the cell, and the hole's periodic images are removed by this study's own solution of Komsa and Pasquarello's model, with the layers' calculated optical permittivities. That leaves a lone hole at its nearest interface, with the thick layer on each side going on for ever, and with any layer of under 8.5 Å between them as it is. No layer has free carriers. The defect has the lowest form that a search found near its site, from starts that were built by rule or proposed by learned potentials. It's named as it was built, and its bonds show what it became. Only a few of the added and near atoms have a hole. Most near ones were picked for a bond to an added atom or for the largest change of their potential in our DFT code, so they aren't typical. Each charge has the spin that a search for lower electronic states found in our DFT code, and keeps it with the hole. Of the charges that stayed at the defect, those given are up to three that HSE06 has lowest as the Fermi level crosses the upper half of the gap of amorphous In₃GaZn₂O₈, with the one at its top, and the neutral one of a bare O vacancy. None under −4 was tried, and those over +4 only for some impurities and added protons. The defect's own images are removed by that model too, with static permittivities, and its cell is lined up with the clean stack at the far atoms. The PAW files are Ga_d, H, Hf_sv_GW, In_d, N, O and Zn. VASP's warning from BRMIX comes once, as a charged cell's run starts from neutral atoms' densities, and is harmless there. Where mixing didn't settle, a run went on by direct minimisation, and any error from FEXCP is that first try's.", "known_errors": "Against measurements, this study's HSE06 values (r²SCAN's at metals) were off on average by 0.32 eV (28.4%) in 55 shifts of atoms at interfaces or defects (with the right sign in 50 of the 51 of 0.3 eV or more), 0.33 eV (12.1%) in 16 shifts between layers (with the right sign in 16 of the 16 of 0.3 eV or more) and 0.42 eV (42% of a typical shift of 1 eV) in 38 lines counted from another element's or from a metal's Fermi level. Our marks are 25% with nine right signs in ten for each of the first two groups, and 0.5 eV for the third. By those, the first misses. Without GeO₂'s values, whose miss led us to change Ge's PAW file, the first group was 0.29 eV (26.6%) off, and the first misses. 49 more measured values have no calculated one. A measured peak's assignment to a bonding is itself often inferred, and some were measured on another shell, as Ga's and Ge's 3d. Of the shifts in the first two groups, O's 12 were 0.50 eV (32.1%) off. As a test of the frozen core, HSE06's shifts between gas molecules were set against all-electron ΔSCF in PySCF: N 1s was, on average over 5 shifts, 0.07 eV (2%) off; Zn 2p was, on average over 2 shifts, 0.07 eV (5%) too small; Hf 4f was, on average over 3 shifts, 0.29 eV (21%) too large; O 1s was, on average over 15 shifts, 0.02 eV (1%) off. In r²SCAN, a cell of twice the area moved six shifts in three clean stacks by up to 0.04 eV (4% of a shift of 1 eV), and a 4 × 4 mesh of k-points by up to 0.01. A shift between two layers includes this model's interface dipole. Its error can only be judged from the band offsets, which have the functional's own error too. Over this study's defects the size checks average 0.02, 0.03 and 0.07 eV at charges 0, ±1 and ±2 (about 9, 3 and 6% of the initial-state changes), though far-reaching forms have none. At ±3 and ±4, where few have one, the correction for the defect's images averages 0.4 eV (25%). No higher charge has one, so those are the least sure. ", "notes": ["With the defect in charge +3, the vacancy has moved or spread from the site that is named; O114 lies 1.5 Å from its own site in the clean stack; N261 lies 2.2 Å from the site of O113, on which it was put; 9 bonds beyond the defect's own atoms have formed or broken, so the changes include a rearrangement of the stack.", "An unpaired electron splits the lines of the atoms that it lies on, and the values are of the mean.", "No value is given where it wasn't run, as r²SCAN's hole had drawn electrons into an empty level. That is so in HSE06 for N261 in charge +3 and O114 in charge +3.", "No value is given where the hole pulls an empty level under the filled ones, and draws electrons into it, which sudden photoemission need not do. That is so in r²SCAN and PBEsol for N261 in charge +3, Zn51 in charge +3 and O114 in charge +3."], "conventions": "A shift is positive where the binding energy is higher, and counts from a layer's mean line in the clean stack: Zn 2p and O 1s from that of the amorphous In₃GaZn₂O₈ and Hf 4f and O 1s from that of the amorphous HfO₂. A mean line is that of the layer's regular inner atoms, with their mean initial state and the mean screening of up to three of them. A shift's initial-state part is that of the core's Kohn–Sham level in the ground state, and its final-state part is the rest, which comes from how the hole is screened. Where both layers have an element, each atom's shift counts from the layer in which it lies. No shift between the two layers is given, since this model's interface dipole is probably far from a real stack's. Each binding energy is calculated as a difference from the same line in a gas, and put on an absolute scale by the measured N 1s at 405.56 eV in NH₃ (as given in Huang, J. Chem. Theory Comput., 20, 7990, 2024), Zn 2p₃/₂ at 1029.1 eV in Zn (as given in J. Chem. Phys., 68, 696, 1978) and O 1s at 539.9 eV in H₂O (as given in Huang, J. Chem. Theory Comput., 20, 7990, 2024). A shift uses no measured value. The valence edge of amorphous In₃GaZn₂O₈ is its bulk's, at the layer's middle in the clean stack, in each functional's own bands, and a crystal's includes spin–orbit coupling. Its distance from this cell's last filled level is our DFT code's, with r²SCAN's for PBEsol. A measurement from the Fermi level is higher by that level's height over the edge. An IAO charge is an atom's charge in our DFT code's intrinsic atomic orbitals, in HSE06, without the hole. Atoms keep their numbers in the clean stack. A depth counts from the plane that divides two layers, which an interface's own atoms can lie on either side of. Interface 1 is amorphous In₃GaZn₂O₈ under amorphous HfO₂. Interface 2 is amorphous In₃GaZn₂O₈ over amorphous HfO₂. Added atoms follow the last. A change is an atom's binding energy with the defect, less its own in the clean stack. Places in Å count from the defect's centre, with z across the layers.", "mean_lines_of_the_clean_stack": [{"line": "Zn 2p", "layer": "amorphous In₃GaZn₂O₈", "inner_atoms": 9, "of_which_a_hole_counts_in_the_mean": 3, "shift_eV": "the zero", "Zn 2p₃/₂ binding energy from the valence edge of amorphous In₃GaZn₂O₈, eV": {"HSE06": 1019.09, "r²SCAN": 1019.82, "PBEsol": 1019.96}, "standard_deviation_of_their_initial_state_shifts_in_PBEsol_eV": 0.28, "slope_of_the_layer's_initial_state_shifts_along_z_in_PBEsol_eV_per_nm": -0.44, "part of the line that is screening by the other layers, in the continuum model, eV": 0.0}, {"line": "O 1s", "layer": "amorphous In₃GaZn₂O₈", "inner_atoms": 45, "of_which_a_hole_counts_in_the_mean": 3, "shift_eV": "the zero", "O 1s binding energy from the valence edge of amorphous In₃GaZn₂O₈, eV": {"HSE06": 527.84, "r²SCAN": 528.68, "PBEsol": 529.04}, "standard_deviation_of_their_initial_state_shifts_in_PBEsol_eV": 0.3, "slope_of_the_layer's_initial_state_shifts_along_z_in_PBEsol_eV_per_nm": -0.44, "part of the line that is screening by the other layers, in the continuum model, eV": 0.0}, {"line": "Hf 4f", "layer": "amorphous HfO₂", "inner_atoms": 20, "of_which_a_hole_counts_in_the_mean": 3, "shift_eV": "the zero", "Hf 4f binding energy on a scale that puts the mean O 1s line of the amorphous HfO₂ at 531 eV, less that of gaseous HfF₄ from the vacuum, eV": {"HSE06": -8.03, "r²SCAN": -7.96, "PBEsol": -8.09}, "standard_deviation_of_their_initial_state_shifts_in_PBEsol_eV": 0.27, "slope_of_the_layer's_initial_state_shifts_along_z_in_PBEsol_eV_per_nm": 0.06, "part of the line that is screening by the other layers, in the continuum model, eV": 0.0}, {"line": "O 1s", "layer": "amorphous HfO₂", "inner_atoms": 43, "of_which_a_hole_counts_in_the_mean": 3, "shift_eV": "the zero", "standard_deviation_of_their_initial_state_shifts_in_PBEsol_eV": 0.28, "slope_of_the_layer's_initial_state_shifts_along_z_in_PBEsol_eV_per_nm": 0.06, "part of the line that is screening by the other layers, in the continuum model, eV": 0.0}], "the_same_atoms_in_the_clean_stack": [{"atom": "Zn51", "place": "1.4 Å into the amorphous In₃GaZn₂O₈ from interface 1", "bonds_angstrom": {"O257": 1.884, "O113": 1.94, "O114": 1.943, "O95": 2.036}, "iao_charge": 1.53, "Zn 2p shift, eV": {"HSE06": -0.24, "r²SCAN": -0.24, "PBEsol": -0.19}, "parts_of_PBEsol's_shift_eV": {"initial_state": -0.13, "final_state": -0.06}}, {"atom": "Hf144", "place": "0.1 Å into the amorphous HfO₂ from interface 1", "bonds_angstrom": {"O237": 1.996, "O113": 2.029, "O91": 2.116, "O128": 2.122, "O193": 2.146, "O212": 2.235}, "iao_charge": 1.52, "Hf 4f shift, eV": {"HSE06": -0.14, "r²SCAN": -0.15, "PBEsol": -0.17}, "parts_of_PBEsol's_shift_eV": {"initial_state": -0.15, "final_state": -0.02}}, {"atom": "O114", "place": "2.5 Å into the amorphous In₃GaZn₂O₈ from interface 1", "bonds_angstrom": {"Zn51": 1.943, "In23": 2.128, "In34": 2.18, "In33": 2.185}, "iao_charge": -0.96, "O 1s shift, eV": {"HSE06": -0.25, "r²SCAN": -0.23, "PBEsol": -0.21}, "parts_of_PBEsol's_shift_eV": {"initial_state": -0.08, "final_state": -0.13}}], "with_the_defect": [{"charge": "+3", "net_spin_moment_mu_B": 1, "hirshfeld_spins_in_dft's_HSE06": {"O114": 0.36, "N261": 0.42}, "place": "0.7 Å into the amorphous In₃GaZn₂O₈ from interface 1", "new_bonds_angstrom": {"In23–N261": 2.36, "Zn51–O193": 2.22, "Zn51–N261": 2.19, "O114–Hf161": 2.37, "O114–N261": 1.3, "Hf144–O195": 2.26, "N261–H262": 1.03}, "broken_bonds_angstrom": {"In5–O195": 3.17, "In23–O114": 3.24, "In34–O114": 3.66, "Zn51–O114": 2.95, "O117–Hf178": 3.16, "Hf179–O193": 4.16}, "atoms_with_a_hole": [{"atom": "N261", "which": "added", "place": "1.2 Å into the amorphous In₃GaZn₂O₈ from interface 1", "bonds_angstrom": {"H262": 1.029, "O114": 1.3, "Zn51": 2.194, "In23": 2.358}, "iao_charge": -0.34}, {"atom": "Zn51", "which": "bonded to the added N", "place": "1.1 Å into the amorphous In₃GaZn₂O₈ from interface 1", "bonds_angstrom": {"O257": 1.884, "O95": 1.989, "N261": 2.194, "O193": 2.221}, "iao_charge": 1.52, "Zn 2p shift, eV": {"HSE06": 1.01}, "change_eV": {"HSE06": 1.26}}, {"atom": "Hf144", "which": "3.7 Å from the defect's centre", "place": "at interface 1", "bonds_angstrom": {"O237": 2.023, "O128": 2.033, "O193": 2.064, "O91": 2.077, "O212": 2.179, "O195": 2.257}, "iao_charge": 1.57, "Hf 4f shift, eV": {"HSE06": 0.6, "r²SCAN": 0.55, "PBEsol": 0.45}, "parts_of_PBEsol's_shift_eV": {"initial_state": 0.46, "final_state": -0.01}, "change_eV": {"HSE06": 0.74, "r²SCAN": 0.7, "PBEsol": 0.62}, "parts_of_PBEsol's_change_eV": {"initial_state": 0.61, "final_state": 0.01}}, {"atom": "O114", "which": "bonded to the added N", "place": "1.4 Å into the amorphous In₃GaZn₂O₈ from interface 1", "bonds_angstrom": {"N261": 1.3, "Hf161": 2.37, "In33": 2.488}, "bond_angles_degrees": [92, 110, 138], "iao_charge": -0.36}], "near_atoms_angstrom": {"H262": [0.2, -0.08, 0.47], "N261": [-0.2, 0.08, -0.47], "O114": [-1.19, -0.74, -0.68], "Zn51": [-0.84, 2.17, -0.41], "O242": [1.51, -0.41, 1.92], "O259": [1.98, -1.44, -0.43], "In23": [1.67, 0.17, -1.9], "Zn60": [0.97, -2.28, 1.12], "O193": [0.45, 2.34, 1.39], "O257": [-2.47, 1.58, 0.32], "O72": [-0.77, -2.35, 1.77], "Hf178": [0.4, 0.87, 2.96], "O137": [-1.44, 0.03, 2.79], "O212": [1.89, 2.38, -1.39], "In33": [-0.51, -2.47, -2.34], "O91": [3.31, 1.04, 0.33], "O95": [-0.92, 2.37, -2.38], "O79": [1.27, -1.58, -2.99], "Hf147": [3.35, -0.86, 1.07], "Hf144": [2.33, 2.84, 0.7]}, "PBEsol's initial-state changes of the near atoms' lines, with no hole, eV": {"O114 1s": 2.1, "Zn51 2p": 1.16, "O242 1s": 0.41, "O259 1s": 0.41, "In23 3d": 0.71, "Zn60 2p": 0.4, "O193 1s": 1.19, "O257 1s": 0.34, "O72 1s": 0.32, "Hf178 4f": 0.25, "O137 1s": 0.45, "O212 1s": 0.49, "In33 3d": 0.58, "O91 1s": 0.32, "O95 1s": 0.76, "O79 1s": 0.71, "Hf147 4f": 0.26}}, {"charge": "0", "net_spin_moment_mu_B": 0, "Fermi levels at which our DFT code's HSE06 has it lowest of the charges that stayed at the defect, in eV over the valence edge of amorphous In₃GaZn₂O₈ where that layer comes nearest, in a gap of 2.26 eV": [2.26], "place": "0.1 Å into the amorphous In₃GaZn₂O₈ from interface 1", "new_bonds_angstrom": {"Zn51–N261": 1.96, "Hf144–N261": 2.12, "Hf178–N261": 2.19, "N261–H262": 1.02}, "atoms_with_a_hole": [{"atom": "N261", "which": "added", "place": "at interface 1", "bonds_angstrom": {"H262": 1.022, "Zn51": 1.959, "Hf144": 2.124, "Hf178": 2.186}, "iao_charge": -1.1, "N 1s binding energy on a scale that puts the mean O 1s line of the amorphous HfO₂ at 531 eV, eV": {"HSE06": 397.4, "r²SCAN": 397.35, "PBEsol": 397.36}}, {"atom": "Zn51", "which": "bonded to the added N", "place": "1.4 Å into the amorphous In₃GaZn₂O₈ from interface 1", "bonds_angstrom": {"O257": 1.889, "N261": 1.959, "O114": 1.998, "O95": 2.009}, "iao_charge": 1.5, "Zn 2p shift, eV": {"HSE06": -0.45, "r²SCAN": -0.43, "PBEsol": -0.37}, "parts_of_PBEsol's_shift_eV": {"initial_state": -0.13, "final_state": -0.24}, "change_eV": {"HSE06": -0.21, "r²SCAN": -0.19, "PBEsol": -0.18}, "parts_of_PBEsol's_change_eV": {"initial_state": 0.0, "final_state": -0.18}}, {"atom": "Hf144", "which": "bonded to the added N", "place": "0.1 Å into the amorphous HfO₂ from interface 1", "bonds_angstrom": {"O237": 2.007, "O91": 2.116, "O128": 2.12, "N261": 2.124, "O193": 2.129, "O212": 2.24}, "iao_charge": 1.49, "Hf 4f shift, eV": {"HSE06": -0.32, "r²SCAN": -0.32, "PBEsol": -0.32}, "parts_of_PBEsol's_shift_eV": {"initial_state": -0.25, "final_state": -0.07}, "change_eV": {"HSE06": -0.18, "r²SCAN": -0.17, "PBEsol": -0.15}, "parts_of_PBEsol's_change_eV": {"initial_state": -0.1, "final_state": -0.05}}, {"atom": "O114", "which": "2.9 Å from the defect's centre", "place": "2.6 Å into the amorphous In₃GaZn₂O₈ from interface 1", "bonds_angstrom": {"Zn51": 1.998, "In23": 2.138, "In34": 2.152, "In33": 2.178}, "iao_charge": -0.96, "O 1s shift, eV": {"HSE06": -0.38, "r²SCAN": -0.36, "PBEsol": -0.33}, "parts_of_PBEsol's_shift_eV": {"initial_state": -0.15, "final_state": -0.18}, "change_eV": {"HSE06": -0.13, "r²SCAN": -0.12, "PBEsol": -0.12}, "parts_of_PBEsol's_change_eV": {"initial_state": -0.08, "final_state": -0.04}}], "near_atoms_angstrom": {"H262": [0.19, -0.46, -0.14], "N261": [-0.19, 0.46, 0.14], "Zn51": [-1.5, 0.45, -1.32], "Hf178": [-0.21, -0.02, 2.27], "Hf144": [1.51, 1.74, 0.16], "O242": [1.02, -1.48, 1.58], "O91": [2.76, 0.08, -0.24], "O259": [1.3, -2.28, -1.01], "O212": [1.4, 1.41, -2.06], "O114": [-1.02, -1.12, -2.47], "O193": [0.47, 2.08, 1.98], "In23": [1.08, -0.79, -2.64], "O137": [-2.02, -1.03, 2.23], "O257": [-3.14, 0.26, -0.41], "Zn60": [0.33, -3.15, 0.56], "Hf147": [2.72, -1.81, 0.5], "Zn57": [-1.22, 2.92, 1.4], "O117": [-2.55, 1.63, 2.19], "O237": [1.18, 3.65, -0.34]}, "PBEsol's initial-state changes of the near atoms' lines, with no hole, eV": {"Zn51 2p": 0.0, "Hf178 4f": -0.15, "Hf144 4f": -0.1, "O242 1s": -0.02, "O91 1s": -0.01, "O259 1s": 0.05, "O212 1s": -0.04, "O114 1s": -0.08, "O193 1s": 0.09, "In23 3d": 0.03, "O137 1s": -0.03, "O257 1s": -0.08, "Zn60 2p": 0.03, "Hf147 4f": 0.0, "Zn57 2p": 0.09, "O117 1s": -0.03, "O237 1s": -0.06}}], "agreement_of_the_functionals_on_the_changes": {"margin": 0.1, "all methods": {"on_each_atom's_sign": {"agree": 4, "disagree": 0}, "on_each_pair's_order": {"agree": 3, "disagree": 0, "too_close_to_tell": 3}}, "r²SCAN against HSE06": {"on_each_atom's_sign": {"agree": 4, "disagree": 0}, "on_each_pair's_order": {"agree": 3, "disagree": 0, "too_close_to_tell": 3}, "mean_difference": 0.0, "mean_absolute_difference_as_percent_of_the_mean_size": 6.3, "mean_absolute_difference_in_changes_between_atoms_as_percent_of_their_mean_size": 6.2}, "PBEsol against HSE06": {"on_each_atom's_sign": {"agree": 4, "disagree": 0}, "on_each_pair's_order": {"agree": 3, "disagree": 0, "too_close_to_tell": 3}, "mean_difference": -0.0125, "mean_absolute_difference_as_percent_of_the_mean_size": 15.1, "mean_absolute_difference_in_changes_between_atoms_as_percent_of_their_mean_size": 16.2}}, "median minutes for one hole on 32 CPUs, with each functional starting from the last one's orbitals": {"PBEsol": 10.8, "r²SCAN": 8.4, "HSE06": 103.2}, "run_times": ["single points of the ground state in VASP, in PBEsol, then r²SCAN, then HSE06, 3 runs (260 to 261 atoms): 8,620 to 16,307 s each on 32 vCPUs (AMD EPYC, Intel Xeon).", "single points with a core hole in VASP, in PBEsol, then r²SCAN, then HSE06, 21 runs (260 to 261 atoms): 2,546 to 30,184 s each on 32 vCPUs (AMD EPYC, Intel Xeon).", "single points with a core hole in VASP, in PBEsol, then r²SCAN, 2 runs (261 atoms): 1,896 to 3,883 s each on 32 vCPUs (AMD EPYC)."]}